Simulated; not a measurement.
{"material": "amorphous SiO₂/largely crystalline HfO₂ with an oxide layer of Pm, at 10.9×10¹⁴ cations/cm²", "family": "thinner and thicker dipole layers between amorphous silica and largely crystalline hafnia", "design": {"dopant": "Pm", "codopant": null, "share": 50, "cations": 12}, "added_cations_1e14_per_cm2": {"Pm": 10.88}, "method": "Learned potentials made this structure. NEP89 quenched the two films, and PET-MAD relaxed them, and then, with every mass set to 25 u, melted the middle of the stack at 5000 K, held it at 3200 K for 4.5 ps, cooled it to 1400 K in 9 ps and then to 100 K, and relaxed it. r²SCAN in our DFT code at 500 eV (PAW, Γ point, dipole correction) then relaxed it for up to 12 steps, towards 0.12 eV/Å. Atoms tagged 0 stayed where the potentials put them, and those tagged 2 moved as one body. The undoped stacks' and crystalline oxides' values were calculated beforehand in our DFT code, with the same PAW files. A threshold shift is the vacuum step of a blank, which is the same stack with a layer of HfO₂, less this stack's. The learned potential is poor for open 4f shells, so it melted La in place of Pm, and only the DFT relaxation tells the two apart. There Pm is trivalent, with its 4f electrons held in the core, so their levels are left out of the gap. The blank's layer has as many cations as this one. What HSE06 adds to the blank is taken from a blank with eight. No cell was tested for whether bonds still join the silica to the hafnia.", "check_against_measurements": "At this dose the method failed its check. With La, Al and Y, mean shifts from the blank were 0.37 V off, where predicting no shift gives 0.29, though the three came out in the measured order. From the stack with no layer, which wasn't the check's zero, they were 0.20 V off. The measured values were interpolated or scaled from other doses, and the other elements and quantities are unchecked at this one. No measured shift was compared for Pm.", "limits": "There is no silicon channel, gate metal or fixed charge, and the layer was put at the interface by hand. The potentials have no explicit long-range electrostatics. PET-MAD's energies favour large dipoles more than r²SCAN's do, so it probably exaggerates differences between layers. The slab's free faces can set its gap. The melt's height is fixed by an assumed volume for each oxide, which the added thickness mostly repeats.", "note": "This is one small glass. Its step scatters from glass to glass by 0.6 to 1.2 V, depending on the layer, so only the mean of many is a prediction. A state's shares are as our DFT code divides it among the atoms, and another division would give other shares.", "caution": "Some of these results are doubtful; see the notes after them.", "zero_of_the_shifts": "The blank only adds HfO₂ to HfO₂, which should shift nothing, yet its vacuum step lies 0.41 ± 0.05 V from that of the stack with no layer, for an unknown cause. So the zero of these shifts is unsure by about that much, and those from the blank were mostly more negative than the measured ones.", "threshold_shift_of_all_cells_V": {"mean": -0.833, "standard_error": 0.078, "cells": 128, "mean_from_the_stack_with_no_layer": -0.423}, "r2SCAN": {"vacuum_step_hafnia_less_silica_eV": -1.049, "slab_gap_eV": 3.916, "highest_filled_state_shares": {"O": 0.94, "Si": 0.01, "Hf": 0.01, "Pm": 0.05}, "lowest_empty_state_shares": {"O": 0.4, "Si": 0.0, "Hf": 0.6, "Pm": 0.0}, "threshold_shift_V": -0.707, "largest_force_left_eV_per_angstrom": 0.721, "dopants": {"Pm": {"effective_coordination_number": 5.6, "oxygen_bond_angstrom": 2.368, "share_of_its_oxygens_on_Si": 0.44, "share_of_its_oxygens_on_Hf": 0.46}}, "Si_O_Si_bridges": 42, "oxygens_on_one_Si": 13, "O_O_bonds": 0}, "structure_from_the_learned_potentials": {"cell_angstrom": [10.5, 10.5, 31.0], "elements": "O Si O Si O O O O O O Si O Si O O O O Si O Si O O O Si O O Si O O O O Si Si Si O O Si O Si O O O O O O O Si Si Si O Si O Si Si O Si O O O O Si O Si Si O O O O O O Si O O Hf O O Hf Hf Hf Hf O Hf O O Hf O Hf Hf Hf Hf O Hf O O O Hf O O Hf Hf O O O O O O O O O O O Hf Hf O O O O O Hf O Hf Hf O Hf Hf O O O Hf O O O O O O O Hf O O O O O O O O Pm Pm Pm O Pm O O O Pm Pm O Pm O O Pm Pm O O O Pm O O Pm O Pm O O O O", "tags": "011100111010010010100100011001100000111000110001110100000111101111111011211212222112122221111221122112222122121211212221211211122221121111121211111111111111111111111111111111", "positions_angstrom": [[3.092, 1.121, 7.684], [3.864, 6.07, 14.365], [5.118, 5.905, 10.177], [6.534, 9.171, 11.282], [2.183, 6.984, 5.893], [3.866, 6.94, 7.934], [1.701, 2.249, 9.673], [1.787, 8.051, 10.658], [5.334, 9.948, 11.976], [9.058, 6.115, 8.602], [0.303, 9.579, 15.637], [5.565, 9.463, 7.526], [1.804, 0.98, 8.65], [0.2, 6.151, 10.613], [3.583, 2.873, 5.87], [0.832, 9.074, 6.532], [9.22, 1.069, 9.921], [8.568, 6.41, 7.092], [1.925, 10.152, 9.56], [7.041, 9.083, 8.088], [3.903, 4.361, 8.167], [0.013, 9.75, 11.415], [1.005, 6.893, 8.205], [4.42, 4.039, 6.653], [9.868, 6.897, 6.202], [8.675, 3.929, 13.003], [8.083, 2.48, 12.55], [9.535, 0.22, 5.524], [8.294, 2.97, 8.153], [1.988, 3.126, 12.388], [6.322, 7.622, 11.815], [8.001, 0.454, 6.056], [0.483, 0.132, 6.258], [3.167, 1.306, 6.079], [6.786, 10.088, 5.318], [8.024, 4.979, 6.469], [5.427, 6.286, 11.742], [8.25, 5.717, 11.042], [9.404, 5.393, 9.988], [7.524, 7.674, 7.334], [7.779, 2.079, 5.878], [0.487, 0.898, 7.705], [6.838, 8.984, 9.673], [4.052, 2.527, 10.944], [7.997, 10.326, 7.585], [5.934, 3.531, 6.86], [3.774, 6.914, 6.289], [8.672, 2.592, 9.697], [2.487, 2.25, 11.111], [2.297, 6.54, 14.548], [7.532, 3.424, 6.801], [6.935, 2.042, 13.57], [3.947, 5.738, 9.04], [5.308, 9.598, 5.929], [4.627, 8.132, 5.578], [0.841, 7.464, 6.681], [4.285, 0.281, 5.512], [7.584, 2.671, 10.96], [9.363, 1.438, 12.476], [2.059, 9.062, 12.73], [9.253, 0.231, 11.337], [4.343, 5.45, 5.825], [1.432, 6.804, 9.744], [8.004, 5.367, 12.607], [9.721, 3.811, 9.981], [4.086, 6.298, 12.672], [2.221, 0.722, 11.768], [2.598, 5.72, 9.908], [10.407, 8.122, 14.99], [1.712, 0.873, 5.447], [1.686, 9.71, 11.165], [9.98, 0.37, 15.162], [3.796, 3.182, 23.675], [6.561, 8.402, 20.568], [6.569, 5.617, 17.838], [8.997, 8.428, 25.63], [1.411, 8.395, 20.148], [10.294, 3.177, 25.258], [2.382, 8.43, 24.157], [5.046, 3.178, 25.259], [6.517, 10.178, 23.867], [8.905, 9.848, 18.183], [5.16, 8.483, 22.009], [9.046, 6.677, 23.672], [9.261, 10.218, 21.563], [8.996, 1.43, 25.629], [10.293, 6.677, 25.257], [10.295, 10.177, 25.258], [7.63, 1.428, 24.154], [1.386, 4.917, 20.218], [2.428, 8.345, 18.24], [3.956, 3.072, 21.588], [4.99, 1.796, 17.596], [9.046, 10.176, 23.672], [3.748, 8.43, 25.633], [6.842, 5.144, 19.765], [10.433, 8.459, 21.699], [3.747, 4.934, 25.634], [2.381, 4.931, 24.158], [3.919, 6.791, 21.594], [2.619, 1.412, 22.028], [0.938, 4.928, 25.68], [3.747, 1.431, 25.632], [8.997, 4.929, 25.63], [1.268, 6.68, 23.869], [7.87, 4.953, 21.914], [9.047, 3.178, 23.671], [6.19, 8.427, 25.678], [1.362, 4.656, 18.204], [6.519, 3.177, 23.869], [2.629, 3.148, 20.105], [5.045, 10.177, 25.259], [1.31, 1.483, 20.26], [5.386, 6.699, 20.164], [6.189, 1.427, 25.68], [1.381, 3.048, 15.811], [1.268, 3.178, 23.87], [1.268, 10.18, 23.87], [7.632, 4.928, 24.154], [7.882, 9.955, 19.989], [2.38, 1.429, 24.158], [9.349, 6.705, 21.514], [7.907, 8.468, 22.086], [7.63, 8.428, 24.154], [4.003, 10.178, 21.506], [5.085, 1.367, 21.443], [5.361, 3.897, 20.419], [3.796, 10.179, 23.674], [5.044, 6.677, 25.258], [6.517, 6.677, 23.867], [3.797, 6.681, 23.674], [7.693, 8.543, 17.352], [0.177, 6.747, 19.78], [0.939, 8.428, 25.682], [9.673, 5.413, 16.667], [7.908, 1.484, 21.9], [9.133, 3.21, 21.482], [7.994, 3.449, 19.702], [10.459, 4.966, 21.698], [0.939, 1.427, 25.682], [2.918, 4.934, 22.002], [6.189, 4.927, 25.68], [2.628, 8.415, 21.91], [0.046, 3.164, 19.936], [8.076, 1.036, 17.636], [6.227, 0.878, 15.903], [0.676, 7.23, 13.014], [3.296, 3.63, 16.972], [10.449, 10.122, 19.767], [4.87, 7.418, 17.539], [1.903, 9.959, 15.449], [2.548, 10.28, 20.067], [8.621, 6.436, 13.605], [6.475, 1.57, 19.602], [4.007, 9.427, 13.912], [6.351, 5.153, 12.55], [1.225, 6.688, 16.966], [1.424, 1.582, 18.208], [7.952, 6.886, 20.043], [8.053, 6.636, 16.024], [10.208, 3.166, 17.499], [4.896, 7.147, 15.028], [10.393, 1.409, 21.726], [3.427, 5.872, 17.09], [1.221, 1.643, 14.06], [5.198, 9.716, 19.741], [4.887, 9.61, 16.291], [3.025, 10.488, 17.598], [4.134, 4.512, 14.724], [4.762, 2.948, 12.994], [0.066, 9.232, 17.222], [4.17, 1.267, 14.509], [2.62, 6.607, 20.12], [7.963, 9.851, 11.736]]}, "structure_after_r2SCAN": {"cell_angstrom": [10.5, 10.5, 31.0], "elements": "O Si O Si O O O O O O Si O Si O O O O Si O Si O O O Si O O Si O O O O Si Si Si O O Si O Si O O O O O O O Si Si Si O Si O Si Si O Si O O O O Si O Si Si O O O O O O Si O O Hf O O Hf Hf Hf Hf O Hf O O Hf O Hf Hf Hf Hf O Hf O O O Hf O O Hf Hf O O O O O O O O O O O Hf Hf O O O O O Hf O Hf Hf O Hf Hf O O O Hf O O O O O O O Hf O O O O O O O O Pm Pm Pm O Pm O O O Pm Pm O Pm O O Pm Pm O O O Pm O O Pm O Pm O O O O", "tags": "011100111010010010100100011001100000111000110001110100000111101111111011211212222112122221111221122112222122121211212221211211122221121111121211111111111111111111111111111111", "positions_angstrom": [[3.092, 1.121, 7.684], [3.666, 6.652, 14.015], [5.196, 5.941, 10.073], [6.57, 9.309, 11.233], [2.183, 6.984, 5.893], [3.866, 6.94, 7.934], [1.704, 2.28, 9.621], [1.364, 8.178, 10.573], [5.39, 10.201, 11.77], [9.058, 6.115, 8.602], [0.361, 10.144, 15.309], [5.565, 9.463, 7.526], [1.804, 0.98, 8.65], [0.21, 6.076, 10.634], [3.583, 2.873, 5.87], [0.832, 9.074, 6.532], [9.162, 1.134, 9.988], [8.568, 6.41, 7.092], [2.024, 10.209, 9.596], [7.041, 9.083, 8.088], [3.903, 4.361, 8.167], [0.06, 10.026, 11.585], [1.005, 6.893, 8.205], [4.42, 4.039, 6.653], [9.868, 6.897, 6.202], [8.519, 4.115, 13.014], [7.889, 2.703, 12.478], [9.535, 0.22, 5.524], [8.294, 2.97, 8.153], [2.016, 3.421, 12.152], [6.298, 7.781, 11.737], [8.001, 0.454, 6.056], [0.483, 0.132, 6.258], [3.167, 1.306, 6.079], [6.786, 10.088, 5.318], [8.024, 4.979, 6.469], [5.395, 6.472, 11.61], [8.22, 5.816, 11.011], [9.383, 5.406, 10.0], [7.524, 7.674, 7.334], [7.779, 2.079, 5.878], [0.487, 0.898, 7.705], [6.934, 9.065, 9.664], [4.106, 2.651, 10.895], [7.997, 10.326, 7.585], [5.934, 3.531, 6.86], [3.774, 6.914, 6.289], [8.624, 2.644, 9.701], [2.545, 2.378, 11.024], [2.047, 6.884, 14.16], [7.532, 3.424, 6.801], [6.626, 2.351, 13.409], [3.947, 5.738, 9.04], [5.308, 9.598, 5.929], [4.627, 8.132, 5.578], [0.841, 7.464, 6.681], [4.285, 0.281, 5.512], [7.48, 2.827, 10.884], [9.132, 1.614, 12.545], [2.283, 9.088, 12.501], [9.211, 0.377, 11.44], [4.343, 5.45, 5.825], [1.376, 6.83, 9.752], [7.929, 5.581, 12.588], [9.692, 3.827, 10.005], [3.971, 6.51, 12.346], [2.257, 0.9, 11.797], [2.63, 5.853, 9.945], [10.311, 8.893, 14.412], [1.712, 0.873, 5.447], [1.699, 9.862, 11.174], [9.99, 1.01, 15.316], [4.05, 4.286, 22.791], [6.806, 9.518, 19.637], [6.73, 6.785, 17.008], [9.251, 9.533, 24.745], [1.667, 9.41, 19.245], [10.548, 4.282, 24.374], [2.636, 9.534, 23.273], [5.3, 4.282, 24.375], [6.771, 11.282, 22.983], [9.186, 11.119, 17.307], [5.422, 9.57, 21.117], [9.3, 7.781, 22.788], [9.478, 11.336, 20.671], [9.25, 2.535, 24.745], [10.547, 7.781, 24.373], [10.549, 11.281, 24.374], [7.884, 2.532, 23.27], [1.62, 5.947, 19.502], [2.669, 9.325, 17.414], [4.218, 4.129, 20.701], [5.158, 2.63, 17.01], [9.3, 11.281, 22.788], [4.002, 9.535, 24.749], [7.084, 6.236, 18.91], [10.646, 9.584, 20.724], [4.001, 6.039, 24.75], [2.635, 6.035, 23.274], [4.173, 7.887, 20.73], [2.868, 2.497, 21.147], [1.192, 6.032, 24.796], [4.001, 2.535, 24.748], [9.251, 6.034, 24.746], [1.522, 7.784, 22.985], [8.084, 6.083, 21.022], [9.301, 4.282, 22.787], [6.444, 9.531, 24.794], [1.455, 5.568, 17.537], [6.773, 4.282, 22.985], [2.904, 4.193, 19.215], [5.299, 11.281, 24.375], [1.532, 2.504, 19.432], [5.629, 7.772, 19.302], [6.443, 2.532, 24.796], [1.185, 4.021, 15.237], [1.522, 4.282, 22.986], [1.522, 11.284, 22.985], [7.886, 6.032, 23.27], [8.078, 11.124, 19.115], [2.634, 2.534, 23.274], [9.575, 7.799, 20.627], [8.136, 9.556, 21.186], [7.884, 9.533, 23.27], [4.258, 11.246, 20.613], [5.33, 2.432, 20.599], [5.646, 4.924, 19.53], [4.05, 11.283, 22.79], [5.298, 7.781, 24.374], [6.771, 7.782, 22.983], [4.051, 7.785, 22.79], [7.707, 10.012, 16.543], [0.45, 7.702, 19.009], [1.193, 9.532, 24.798], [9.741, 6.437, 16.276], [8.124, 2.613, 21.021], [9.366, 4.289, 20.648], [8.269, 4.572, 18.813], [10.67, 6.029, 20.936], [1.193, 2.532, 24.798], [3.175, 6.002, 21.136], [6.443, 6.031, 24.796], [2.871, 9.478, 21.038], [0.287, 4.178, 19.201], [8.272, 2.371, 16.951], [6.506, 1.476, 15.587], [0.512, 7.567, 12.716], [3.217, 4.395, 16.468], [10.633, 11.398, 18.873], [4.806, 8.246, 16.827], [1.879, 10.58, 15.005], [2.751, 11.289, 19.227], [8.581, 6.737, 13.47], [6.731, 2.734, 18.827], [3.927, 10.201, 13.527], [6.28, 5.378, 12.516], [1.347, 7.481, 16.411], [1.722, 2.545, 17.395], [8.21, 7.995, 19.114], [8.288, 7.821, 15.593], [10.178, 4.256, 16.903], [4.514, 7.961, 14.447], [10.64, 2.466, 20.965], [3.478, 6.641, 16.514], [1.251, 2.321, 13.974], [5.388, 10.79, 18.866], [4.974, 10.346, 15.633], [3.355, 11.465, 16.884], [4.083, 5.142, 14.452], [4.541, 3.537, 12.892], [0.031, 9.523, 16.817], [3.624, 2.093, 14.402], [2.873, 7.651, 19.275], [8.012, 9.861, 11.8]]}, "notes_on_the_results": {"known_limit": "Where our DFT code holds a lanthanide's 4f shell in the core, it uses pslibrary's PAW files with an added f projector. That projector was set by agreement with VASP, so a repeat in VASP isn't wholly independent. "}, "run_times": ["melt and quench of 2 cells with the learned potential PET-MAD, 64 runs (174 atoms): 4,081 to 6,000 s each on 4 vCPUs (AMD EPYC).", "r²SCAN relaxation in our DFT code, 128 runs (174 atoms): 169 to 997 s each on 16 vCPUs (AMD EPYC, Intel Xeon).", "HSE06 single point in our DFT code, 4 runs (174 atoms): 548 to 1,548 s each on 16 vCPUs (AMD EPYC, Intel Xeon)."]}